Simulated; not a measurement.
{"property": "adsorption energy beyond DFT", "adsorbate": "AlCl3", "adsorbate_name": "aluminium trichloride", "adsorbate_formula": "AlCl3", "surface": "θ-TaN(0001), with a full layer of NH in the places of the next N", "series": ["Adsorption of the methylaluminium chlorides on θ-TaN(0001), with a full layer of NH in the places of the next N, changing the number of Cl", "Adsorption of compounds of Al on θ-TaN(0001), with a full layer of NH in the places of the next N, changing the ligands", "Adsorption of AlCl3 on NHx-ended nitrides, changing the nitride"], "definition": "The energy of the slab with one adsorbate, less those of the relaxed clean slab and the free adsorbate, so that a negative one means binding. It has no zero-point, thermal or spin–orbit term.", "slab": "The slab was cut from the bulk crystal, with 7 atomic layers, and Ta outermost on both sides. The lowest 3 are held at the bulk's places. Its cell has 48 Ta, 48 N and 12 H, and one adsorbate on one side, which is 1.12 per nm².", "structures": "A value beyond DFT is from single points on r²SCAN+rVV10's lattice and structures, and not at its own minimum. The structure with the adsorbate is the lowest found in which it stays whole, from poses that learned potentials proposed. Its Al is bonded to 1 N of the surface. It accepts 6 hydrogen bonds. Within the slab 1 N–H bond opened and 1 N–H bond formed.", "methods": {"RPA": "Exact exchange and the RPA's correlation on PBEsol's orbitals, with PAW, cutoffs of 570 eV for the orbitals and 200 eV for the response, and the DFT code's own corrections for that cutoff and for the mesh. It takes the whole slab, without spin, in a cell 26 Å high, with a shifted 2×2 mesh, and the free adsorbate in a box. The slab has Fermi–Dirac smearing of 0.1 eV.", "the functionals": "Plane-wave PAW DFT, with a dipole correction and Gaussian smearing of 0.2 eV, extrapolated to none. r²SCAN+rVV10 relaxed the slabs at a cutoff of 570 eV with a shifted 2×2 mesh, and their energies are single points with a shifted 3×3 mesh. rev-vdW-DF2 and vdW-DF2 each relaxed the lowest structure and its references again, with no search of its own (so a looser form may be lower in it) and with the slab scaled to its own lattice, at 510 eV (570 for vdW-DF2). The free adsorbate is in a box, at Γ with 0.01 eV of smearing. The DFT code's cutoffs are the middle of a smooth edge, and its single points have its search for lower electronic states. The slab's runs have no spin."}, "known_errors": {"beyond DFT": "This sort of face and adsorbate is unchecked against measurements. In tests of convergence alone, a finer mesh or a higher response cutoff moved the RPA by 0.01 eV (1%) on average.", "the functionals": "This sort of face wasn't checked against measurements. On others r²SCAN+rVV10 mostly bound small adsorbates too strongly, with mean errors of 23% for atoms, radicals and CO on bare metals, 31% for other molecules there and 41% on bare conducting compounds. Against the RPA on its own structures, on Cu, Ru, Mo and TiN, r²SCAN+rVV10 bound molecules more strongly by 0.42 eV on average (44%, in 38 cases), and atoms and radicals by 0.45 eV (12%, in 17). rev-vdW-DF2 did so by 21% and 13%. In 70 random cases, two searches that were at least as thorough as this one differed by over 0.05 eV in five (by up to 1.2 eV, or about 50%), and in a sixth only one of them found a minimum with the molecule whole. So a lower structure is missed in a few per cent or more. In 25 cases, 1.3 to 2 times the area moved the energy by 0.02 eV on average (1%), and 0.19 at most. On ten metallic faces two more held layers moved CO's and O's energies by 0.06 eV on average (2%), and by 0.13 at most."}, "notes": ["θ-TaN has the structure of WC, and isn't the usual hexagonal phase, ε. Barrier films are mostly cubic or amorphous. The full, ordered layer is an idealised ending.", "The energies count from a single molecule, but its vapour can be largely dimers or larger clusters, from which it would bind less strongly."], "adsorption_energy_eV": {"RPA": -1.77, "r²SCAN+rVV10": -2.06, "rev-vdW-DF2": -1.8, "vdW-DF2": -1.43}, "agreement": "All the methods agree on the sign.", "structure": {"about": "In Å, from the slab's nearest atom, with z along the outward normal.", "cell_ang": [[10.15, 0.0, 0.0], [-5.075, 8.79, 0.0], [0.0, 0.0, 32.0]], "adsorbate": ["Al 0.03 -0.04 1.85", "Cl 0.98 -1.78 2.74", "Cl 1.08 1.65 2.75", "Cl -1.95 0.05 2.74"], "nearest_atoms_of_the_slab": ["N 0.00 0.00 0.00", "H 0.06 -2.93 0.93", "H -2.62 1.37 0.94", "H 2.56 1.48 0.94", "H 2.53 -1.51 0.93", "H -2.58 -1.40 0.94", "H 0.73 3.10 0.75", "H -0.81 2.79 0.85", "N -0.11 3.01 0.14", "N 2.56 1.49 -0.07", "N 0.00 -2.94 -0.08", "N -2.56 1.49 -0.07", "N 2.56 -1.46 -0.08", "N -2.56 -1.46 -0.07", "H 2.48 -4.30 0.95", "Ta 1.66 0.03 -1.27", "Ta -0.85 -1.45 -1.27", "Ta -0.83 1.46 -1.28", "H -5.05 0.02 0.94", "H 2.61 4.44 0.95"]}, "run_times": ["the RPA on PBEsol's orbitals, in the DFT code, 2 runs (108 to 112 atoms): 184 to 194 s each on one H200.", "the RPA on PBEsol's orbitals, for the free adsorbate, in the DFT code (4 atoms): 21 s on one H100."]}